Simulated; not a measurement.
{"formula": "CsAuPSeS2", "space_group": "C2/m", "property": "lattice thermal conductivity", "of": {"temperature_K": 300}, "method": {"name": "the phonons' Boltzmann equation with three-phonon, four-phonon and isotope scattering, and wave-like tunnelling between branches, on forces from r²SCAN+rVV10", "program": "The DFT code, phono3py 4.13 and FourPhonon 1.3, with our own scripts for the force constants", "known_error": "In our test of r²SCAN near 300 K on 44 crystals that are bonded in three dimensions, it lay typically 13% above single crystals' measured values and 50% above polycrystals', and one in ten was off by a factor of 2."}, "notes": ["The crystal is taken as perfectly ordered, and any mixing of its elements on one kind of site, as in a solid solution, would usually lower the conductivity, and greatly if their masses differ widely.", "The conductivity is a mean over directions, for the perfect lattice as it is at 0 K, whether or not that survives to this temperature.", "The force constants were fitted to the forces in 118 randomly displaced supercells, with Born charges found by perturbation theory with r²SCAN.", "The strongest bonds set the cubic forces' share, which says little of a loosely held atom.", "The carriers' medians are weighted by the heat that each mode carries, and that of the free path needn't be the product of the other two. These medians follow whichever modes still carry the heat, so more scattering can raise them.", "The carriers' speed along a direction is only its part that way, and the figures that name no direction are of the mean.", "Branches are counted from the lowest at each wavevector.", "The phonons' mesh has 810 wavevectors, and a listed mode's share of the heat is that of all its equivalent wavevectors together. The modes nearest Γ also stand for the longer waves that the mesh misses, so their shares, and those of the lowest frequencies, depend on the mesh.", "Tunnelling between branches is in the conductivity, and is left out of the shares of the heat and of the medians.", "Wavevectors q are in the reciprocal axes of the conventional cell.", "The values leave out spin–orbit coupling.", "The remaining notes are on the crystal's structure and ground state.", "The gap in r²SCAN+rVV10 is typically 20 to 30% too narrow, by our tests."], "caution": "Some of these results are doubtful; see the notes after them.", "structure": {"cell": {"a": 12.534, "b": 7.245, "c": 7.954, "beta": 112.33}, "sites": [["Cs", "4i", 0.2057, 0, 0.7169], ["Au", "4g", 0, 0.2635, 0], ["P", "4i", 0.4681, 0, 0.346], ["Se", "4i", 0.284, 0, 0.2232], ["S", "8j", 0.0485, 0.262, 0.3088]], "relaxed_in": "r²SCAN+rVV10", "starting_structure": "a calculated one from the Open Quantum Materials Database"}, "values": {"conductivity_W_per_m_K": 1.2, "conductivity_by_axis_W_per_m_K": {"a": 0.96, "b": 0.86, "c": 1.9}, "principal_conductivities_W_per_m_K": [0.78, 0.86, 1.9], "isotopically_pure_conductivity_W_per_m_K": 1.2, "conductivity_in_100_nm_grains_W_per_m_K": 0.9, "conductivity_by_axis_within_one_100_nm_grain_W_per_m_K": {"a": 0.76, "b": 0.7, "c": 1.4}, "frequency_below_which_heat_is_carried_in_100_nm_grains_cm-1": {"50%": 28, "90%": 72}, "percent_of_heat_by_the_lowest_three_branches_in_100_nm_grains": 68, "lattice_thermal_diffusivity_mm2_per_s": 0.89, "isochoric_heat_capacity_MJ_per_m3_K": 1.33, "heat_carriers": {"median_free_path_nm": 20, "median_speed_km_per_s": 1.5, "median_lifetime_ps": 11, "percent_of_heat_capacity_that_carries_half_the_heat": 1.1}, "heat_carriers_along_the_best_direction": {"median_speed_km_per_s": 1.3, "median_lifetime_ps": 12, "percent_of_heat_capacity_that_carries_half_the_heat": 0.48}, "heat_carriers_along_the_worst_direction": {"median_speed_km_per_s": 1.0, "median_lifetime_ps": 11, "percent_of_heat_capacity_that_carries_half_the_heat": 0.7}, "frequency_below_which_heat_is_carried_cm-1": {"50%": 24, "90%": 66}, "percent_of_heat_by_frequency_cm-1": {"0 to 10": 12, "10 to 20": 26, "20 to 30": 25, "30 to 40": 12, "40 to 50": 5, "50 to 60": 6, "60 to 70": 5, "70 to 80": 2, "80 to 90": 1, "over 90": 5}, "percent_of_heat_by_branch": {"1": 28, "2": 25, "3": 23, "4": 3, "5": 1, "6": 1, "7 to 36": 19}, "modes_that_carry_the_most_heat": [{"branch": 1, "at": "q = (1/5, 0, 0)", "equivalent_wavevectors": 2, "frequency_cm-1": 7, "speed_km_per_s": 2.9, "lifetime_ps": 74, "percent_of_heat": 3.4}, {"branch": 3, "at": "q = (1/5, 0, −1/9)", "equivalent_wavevectors": 2, "frequency_cm-1": 18, "speed_km_per_s": 3.7, "lifetime_ps": 37, "percent_of_heat": 2.7}, {"branch": 1, "at": "q = (1/5, 1/9, 0)", "equivalent_wavevectors": 4, "frequency_cm-1": 9, "speed_km_per_s": 2.3, "lifetime_ps": 52, "percent_of_heat": 2.5}, {"branch": 3, "at": "q = (0, 1/9, 1/9)", "equivalent_wavevectors": 4, "frequency_cm-1": 22, "speed_km_per_s": 3.8, "lifetime_ps": 18, "percent_of_heat": 2.3}, {"branch": 3, "at": "q = (0, 0, 1/9)", "equivalent_wavevectors": 2, "frequency_cm-1": 21, "speed_km_per_s": 4.0, "lifetime_ps": 20, "percent_of_heat": 1.6}, {"branch": 3, "at": "q = (1/5, 1/9, −1/9)", "equivalent_wavevectors": 4, "frequency_cm-1": 20, "speed_km_per_s": 2.6, "lifetime_ps": 25, "percent_of_heat": 1.5}, {"branch": 2, "at": "q = (0, 0, 1/9)", "equivalent_wavevectors": 2, "frequency_cm-1": 5, "speed_km_per_s": 1.1, "lifetime_ps": 220, "percent_of_heat": 1.3}, {"branch": 2, "at": "q = (0, 1/9, 1/9)", "equivalent_wavevectors": 4, "frequency_cm-1": 13, "speed_km_per_s": 2.1, "lifetime_ps": 34, "percent_of_heat": 1.3}], "heat_capacity_weighted_anharmonic_linewidth_percent_of_frequency": 2.3, "cubic_forces_at_classical_thermal_displacements_percent_of_harmonic": 19, "four_phonon_percent_of_heat_carrying_phonons_scattering": 9, "tunnelling_percent_of_conductivity": 8}, "ground_state": {"method": "r²SCAN+rVV10", "program": "dft", "energy_above_hull_meV_per_atom": 2, "magnetic_order": "none"}, "notes_on_the_results": {"notes": ["The direction of the lowest principal value lies 1° from the normal to b and c.", "The conductivity would be 10% higher without four-phonon scattering, and 1% lower in the relaxation-time approximation.", "Our own correction for the longest sound waves, which phono3py's mesh samples poorly, gives 11% of the conductivity.", "The grains' walls are taken to scatter every phonon. The conductivity in grains includes 0.10 W/(m K) of tunnelling, which was calculated again with the walls' scattering added to the modes' widths. The values by axis within one grain include tunnelling.", "Tunnelling isn't calculated again for the mean values without four-phonon scattering and with one isotope of each element, but is held at 0.09 W/(m K).", "By the fitted force constants, the lowest optical mode at Γ is 41 cm⁻¹, with 76% of its kinetic energy on Cs, 11% on S and 10% on Se; and the lowest mode of the waves that double the cell, at q = (0, 0, 1/2), is 7 cm⁻¹, with 36% of its kinetic energy on Cs, 31% on Au and 22% on Se. Under 40 cm⁻¹ the fit can be off by tens of cm⁻¹, and can hide a weak instability. A mode can be low because its atoms are heavy, so these shares needn't show which atom is held most loosely.", "In its harmonic spectrum, by frozen waves, a mode at Γ or on the zone's boundary is too soft, beside the calculation's noise, to be sure of its frequency or that it's real."]}, "run_times": {"this_property": ["Drawing of randomly displaced supercells: 2 s on 4 vCPUs (AMD EPYC).", "r²SCAN+rVV10 single point, 122 runs: from 7 s (48 atoms, 6 k-points) to 66 s (60 atoms, 6 k-points) on 16 vCPUs, summing to 38 min.", "r²SCAN DFPT permittivity and Born charges with their ground state (12 atoms, 48 k-points, further k-points of its own for the field's response): 29 s on 16 vCPUs (Intel Xeon).", "phono3py and FourPhonon, phonon Boltzmann transport with three-phonon scattering and randomly sampled four-phonon processes, after a fit of force constants to given forces (12 atoms, 810 three-phonon q-points): 4.0 min on 16 vCPUs (AMD EPYC).", "Together these used 11 vCPU-hours."]}}